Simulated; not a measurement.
{"formula": "CeEuCu4Si4", "space_group": "P4/mmm", "property": "Bader charges", "method": {"name": "r²SCAN, with Bader's analysis of the density", "program": "our DFT code", "known_error": "In our tests on over 100 crystals, our DFT code's and VASP's mean charges of an element differed by 0.01 e in the median, and by about 0.3 e at most, in perchlorates, where our DFT code's match a calculation with all the electrons."}, "notes": ["A Bader charge is not an oxidation state: in a salt it's usually smaller, and in an alloy it also counts how the atoms share the space.", "Our own script averages the atoms' charges, and gives any maximum of the density on a bond between two like atoms of a non-metal or metalloid to those atoms.", "Electrons between the atoms, as in an electride, count as an atom's unless the density has a maximum there.", "The remaining notes are on the crystal's structure and ground state.", "r²SCAN leaves the 4f electron of trivalent Ce at the Fermi level, which can make an insulator a metal. A partly filled 4f shell has several states in r²SCAN, and a calculation can end in one that is up to 0.1 eV per atom above the lowest. r²SCAN puts Eu's filled 4f levels too high, which narrows the gap of a compound of divalent Eu or closes it, and its volume can be 5% too small. It also binds trivalent Eu too weakly, by about 0.6 eV for each Eu atom beyond its usual error, in our test against measurement.", "r²SCAN can give a metal moments that are too large, or that the real one lacks, and can choose the wrong order."], "values": {"mean_charges_e": {"Ce": 1.5, "Eu": 1.36, "Cu": -0.28, "Si": -0.43}, "mean_basin_volumes_Å3": {"Ce": 19.5, "Eu": 17.8, "Cu": 14.1, "Si": 17.5}}, "structure": {"cell": {"a": 4.08, "c": 9.844}, "sites": [["Ce", "1a", 0, 0, 0], ["Eu", "1d", 0.5, 0.5, 0.5], ["Cu", "4i", 0, 0.5, 0.2494], ["Si", "2g", 0, 0, 0.3781], ["Si", "2h", 0.5, 0.5, 0.1213]], "relaxed_in": "r²SCAN", "starting_structure": "a guess, made by putting other elements into another crystal's structure, and relaxing or resizing it with learned potentials"}, "ground_state": {"method": "r²SCAN", "program": "our DFT code", "energy_above_hull_meV_per_atom": 5, "magnetic_order": "ferrimagnetic"}, "run_times": {"this_property": ["Our DFT code, r²SCAN single point with Bader charges (10 atoms, 576 k-points, spin-polarised): 6.0 min on 16 vCPUs (Intel Xeon)."]}}